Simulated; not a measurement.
{"formula": "Ta2Rh5Ge", "space_group": "Pbam", "property": "electric field gradients and quadrupole couplings", "method": {"name": "r²SCAN", "program": "dft", "known_error": "In our tests on 74 crystals, 83 quadrupole couplings of various elements lay typically 10% from the measured ones, and within 25% four times in five, though small ones can be far off."}, "notes": ["The gradients are for atoms at rest. Vzz is the tensor's principal value of largest size. A coupling is the size of eQVzz/h, for the isotope's tabulated quadrupole moment Q (Stone, IAEA, INDC(NDS)-0833, 2021). A site's number counts its element's sites in the structure's order.", "Spin–orbit coupling is left out, which can move the gradients at and beside Ta. In our tests it moved some heavy elements' by next to nothing, and Bi's in Bi₂Se₃ by over half."], "caution": "Some of these results are doubtful; see the notes after them.", "structure": {"cell": {"a": 5.475, "b": 10.714, "c": 3.987}, "sites": [["Ta", "4g", 0.1778, 0.1425, 0], ["Rh", "2b", 0, 0, 0.5], ["Rh", "4g", 0.1892, 0.3932, 0], ["Rh", "4h", 0.0661, 0.7446, 0.5], ["Ge", "2d", 0, 0.5, 0.5]], "relaxed_in": "r²SCAN", "starting_structure": "a calculated one from the Alexandria database"}, "values": {"sites": {"Ta": {"Vzz_1e21_V_per_m2": -7.05, "asymmetry": 0.27, "isotope": "181Ta", "quadrupole_coupling_size_MHz": 541, "highest_NQR_line_MHz": 115}, "Rh1": {"Vzz_1e21_V_per_m2": -4.76, "asymmetry": 0.85}, "Rh2": {"Vzz_1e21_V_per_m2": 2.35, "asymmetry": 0.04}, "Rh3": {"Vzz_1e21_V_per_m2": -4.81, "asymmetry": 0.56}, "Ge": {"Vzz_1e21_V_per_m2": 6.8, "asymmetry": 0.53, "Vzz_axis": "at 79° to its shortest bond (to Rh)", "isotope": "73Ge", "quadrupole_coupling_size_MHz": 32.2, "highest_NQR_line_MHz": 5.25}}}, "ground_state": {"method": "r²SCAN", "program": "dft", "energy_above_hull_meV_per_atom": 13, "magnetic_order": "none"}, "notes_on_the_results": {"notes": ["By Löwdin's projections, Ge's p orbital along the axis of Vzz holds 0.96 electrons, and the two across it 1.01 each on average. These counts move charge from anions to cations, so they compare only between sites with like neighbours, and to about 0.03 electron. In our tests an imbalance of under 0.2 electron followed the gradient poorly.", "At Ta, Rh1, Rh2 and Rh3, a coarser mesh of k-points may change the gradient by up to a quarter, or by 0.04 × 10²¹ V/m² where it is small.", "Where the asymmetry is near 1, Vzz's sign and axis say little."]}, "run_times": {"this_property": ["r²SCAN single point with electric field gradients, 2 runs (16 atoms): 18 s (378 k-points) and 33 s (800 k-points) on 16 vCPUs (Intel Xeon).", "r²SCAN single point (16 atoms, 378 k-points): 42 s on 16 vCPUs (Intel Xeon).", "Together these used 25 vCPU-minutes."]}}